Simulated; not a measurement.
{"formula": "BaBe2MnCl8", "space_group": "R-3", "property": "refractive index and optical absorption", "method": {"name": "r²SCAN+U by independent particles, moved to HSE06's gap, without excitons, local fields, phonons or spin–orbit coupling", "program": "dft", "known_error": "We have no test on magnets, and in our tests on 54 other crystals with direct gaps over 1.2 eV, it missed the refractive index measured below the gap by 3% on average."}, "notes": ["In a magnet one shift for all transitions is crude, and those within an ion's own shell, which colour many such crystals, are missing.", "The onsets share the error of HSE06's gap. We have no test on such salts of divalent manganese, and in our tests on ten ionic halides without moments, to which it gave 4 to 6 eV, HSE06 was 1.1 to 2.6 eV narrower than the measured band gap.", "Coordinates of k are in the reciprocal axes of the conventional cell.", "The remaining notes are on the crystal's structure and ground state.", "In our tests on five chlorides and bromides, the gap in r²SCAN with a U was up to 1.5 eV too narrow.", "r²SCAN+U can choose the wrong magnetic order, or give one to a crystal that really has none."], "caution": "The crystal's structure or ground state is in some doubt; see the notes after the results.", "structure": {"cell": {"a": 5.992, "c": 25.83}, "sites": [["Ba", "3a", 0, 0, 0], ["Be", "6c", 0, 0, 0.2481], ["Mn", "3b", 0, 0, 0.5], ["Cl", "6c", 0, 0, 0.3262], ["Cl", "18f", 0.0068, 0.3269, 0.7746]], "relaxed_in": "r²SCAN+U (U = 1.7 eV on Mn)", "starting_structure": "a calculated one from the Alexandria database"}, "values": {"refractive_index_at_long_wavelengths": 1.78, "electronic_permittivity": 3.18, "refractive_index_at_589_nm": 1.81, "birefringence_at_long_wavelengths": 0.003, "birefringence_at_589_nm": 0.003, "abbe_number": 46, "onset_of_direct_absorption_at_1_per_μm_eV": 6.1, "onset_above_band_gap_eV": 0.5, "onset_of_direct_absorption_at_10_per_μm_eV": 6.59, "direct_absorption_at_589_nm_per_μm": 0, "efficiency_of_an_ideal_solar_cell_0.5_μm_thick_by_direct_absorption_percent": 0.0}, "ground_state": {"method": "r²SCAN+U", "program": "dft", "energy_above_hull_meV_per_atom": 24, "magnetic_order": "ferromagnetic", "kind_of_order_is_decided_in_this_method": false}, "notes_on_the_results": {"notes": ["Every transition is moved up by 0.82 eV, which makes the least direct gap 6.01 eV, as in HSE06. The band gap in HSE06 is 5.60 eV, and without a phonon or the flip of a spin nothing is absorbed between the two.", "The transition across r²SCAN+U's least direct gap, at the zone-boundary point k = (0, 0.5, 1), is forbidden or nearly so: its Kane energy 2|p|²/m is under 0.01 eV. The first transition at that point whose mean Kane energy is 1 eV or more lies 0.93 eV higher.", "The polarisations' onsets lie close together: their spread, from where one reaches 1 per μm to where all do, is 0.01 eV.", "Up to 13 eV, the mean ε₂, smoothed by 0.1 eV, has a peak of 5.1 at 11.1 eV.", "The remaining notes are on the crystal's structure and ground state.", "The magnetic order is undecided, since the lowest states are too close to rank with confidence.", "The gap depends on the order: in r²SCAN+U and on the same k-points, another state, with opposed spins and no net moment, has a gap that is 0.14 eV wider."]}, "run_times": {"this_property": ["HSE06 single point with band energies (12 atoms, 25 k-points, bands at 3 k-points, spin-polarised): 51 s on 16 vCPUs (Intel Xeon).", "r²SCAN+U single point with independent-particle optics (12 atoms, 200 k-points, 106 bands, k·p interpolation between the k-points, spin-polarised): 59 s on 16 vCPUs (Intel Xeon).", "r²SCAN+U single point with independent-particle optics (12 atoms, 200 k-points, 1 k-point for the optics, 40 empty bands, spin-polarised): 30 s on 16 vCPUs (Intel Xeon).", "Together these used 37 vCPU-minutes."]}}